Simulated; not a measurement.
{"formula": "C16H11BrCl2O2", "space_group": "P-1", "property": "effective masses", "method": {"name": "r²SCAN+rVV10 without spin–orbit coupling or phonons, as the bare bands' conductivity masses, averaged over each edge's carriers at 300 K", "program": "The DFT code and BoltzTraP2 26.3.1"}, "notes": ["A carrier's mass is the harmonic mean over directions.", "The distance to the next band is the least at one k-point, among the states within 0.1 eV of the edge.", "A density-of-states mass gives the effective density of states at 300 K, and can lie under the conductivity mass where a band isn't parabolic.", "Values are capped at 50 mₑ. A heavier mass is only rough, and the interpolation's noise can make it far too light.", "Coordinates of k are in the reciprocal axes of the conventional cell.", "The remaining notes are on the crystal's structure and ground state.", "In a crystal of molecules, the gap in r²SCAN+rVV10 was typically 35 to 45% narrower than by G₀W₀ in our tests."], "structure": {"cell": {"a": 7.382, "b": 7.815, "c": 12.91, "alpha": 83.46, "beta": 88.15, "gamma": 78.24}, "sites": [["C", "2i", 0.0629, 0.0154, 0.2541], ["C", "2i", 0.0731, 0.312, 0.1609], ["C", "2i", 0.097, 0.8863, 0.3379], ["C", "2i", 0.111, 0.1792, 0.2549], ["C", "2i", 0.1337, 0.2573, 0.0586], ["C", "2i", 0.1859, 0.921, 0.4239], ["C", "2i", 0.1906, 0.2113, 0.3456], ["C", "2i", 0.237, 0.0978, 0.0456], ["C", "2i", 0.2321, 0.083, 0.4298], ["C", "2i", 0.2909, 0.0282, 0.9473], ["C", "2i", 0.306, 0.14, 0.8553], ["C", "2i", 0.3292, 0.846, 0.942], ["C", "2i", 0.3593, 0.3516, 0.6704], ["C", "2i", 0.3593, 0.07, 0.7622], ["C", "2i", 0.3788, 0.7763, 0.8485], ["C", "2i", 0.3948, 0.8878, 0.7592], ["H", "2i", -0.0033, 0.9886, 0.1859], ["H", "2i", 0.0579, 0.7606, 0.3356], ["H", "2i", 0.0847, 0.3529, -0.0075], ["H", "2i", 0.2195, 0.4132, 0.6936], ["H", "2i", 0.2753, 0.2806, 0.859], ["H", "2i", 0.2828, 0.0074, 0.1141], ["H", "2i", 0.2987, 0.1087, 0.4983], ["H", "2i", 0.3889, 0.4009, 0.5907], ["H", "2i", 0.4042, 0.6354, 0.8459], ["H", "2i", 0.46, 0.3798, 0.7232], ["H", "2i", 0.4325, 0.8363, 0.6856], ["O", "2i", 0.0116, 0.5376, 0.8303], ["O", "2i", 0.3784, 0.1663, 0.6699], ["Br", "2i", 0.301, 0.6859, 0.0611], ["Cl", "2i", 0.2428, 0.757, 0.5263], ["Cl", "2i", 0.2514, 0.4119, 0.3559]], "relaxed_in": "r²SCAN+rVV10", "starting_structure": "a measured one from the Crystallography Open Database"}, "values": {"electron_mass_mₑ": 5.5, "electron_masses_by_direction_mₑ": {"at 26° from the normal to the bc plane": 3.1, "at 5° from [101]": 5.2, "at 2° from the normal to the ac plane": 38}, "electron_density_of_states_mass_mₑ": 5.1, "effective_density_of_conduction_states_at_300_K_per_cm3": 2.9e+20, "conduction_bottom_at": "zone-boundary point k = (0.5, 0, 0)", "distance_to_the_next_conduction_band_eV": 0.18, "hole_mass_mₑ": 15, "hole_masses_by_direction_mₑ": {"along [110]": 7.0, "at 5° from [1−10]": 18, "at 2° from the normal to the ab plane": "over 50"}, "hole_density_of_states_mass_mₑ": 7.4, "effective_density_of_valence_states_at_300_K_per_cm3": 5.1e+20, "valence_top_at": "zone-boundary point k = (0, 0.5, 0.5)", "distance_to_the_next_valence_band_eV": 0.16}, "ground_state": {"method": "r²SCAN+rVV10", "program": "dft", "energy_above_hull_meV_per_atom": 262, "magnetic_order": "none"}, "notes_on_the_results": {"notes": ["Holes, whose edge lies at the zone-boundary point k = (0, 0.5, 0.5): 6.95 mₑ along [110], 17.8 at 5° from [1−10] and 160 at 2° from the normal to the ab plane, with a harmonic mean of 14.5. Their density-of-states mass, with all bands and valleys, is 7.44 mₑ. At the edge's own wavevector, the next band lies 0.24 eV lower. Among the states within 0.1 eV of the edge, that vertical distance falls to about 0.16 eV.", "The remaining notes are on the crystal's structure and ground state.", "Its volume ends 7% smaller than in the measured structure from which it began. The calculation leaves out thermal and zero-point expansion."], "on_the_method": {"known_error": "We have no test on crystals of molecules or on bands as narrow as its electrons' and holes', whose masses depend strongly on the functional, and whose real carriers often hop as small polarons."}}, "run_times": {"this_property": ["r²SCAN+rVV10 single point with band energies, 4 runs (64 atoms, 18 k-points): from 15 s (bands at 46 k-points) to 55 s (bands at 320 k-points) on 16 vCPUs (AMD EPYC), summing to 2.7 min.", "BoltzTraP2, band interpolation and Boltzmann transport (64 atoms, 4 bands, 296 irreducible k-points): 2 s on 4 vCPUs (AMD EPYC).", "Together these used 43 vCPU-minutes."]}}